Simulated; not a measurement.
{"formula": "Sc2Rh", "space_group": "I4/mcm", "property": "plasma frequency and Fermi velocity", "method": {"name": "r²SCAN", "program": "The DFT code and BoltzTraP2 26.3.1", "known_error": "In our tests on 28 metals, its plasma frequencies missed the measured ones by 13% in the median and were mostly too high, most of all in the magnets Fe and FeSn, at 1.7 and 2.6 times the measured."}, "notes": ["BoltzTraP2 interpolated the bands from 405 irreducible k-points. The sums over the Fermi surface are at 300 K, without spin–orbit coupling. The plasma frequency is Drude's, unscreened. All electrons are taken to have one mean free path λ, which isn't calculated. Correlations that make electrons heavier are left out.", "These are the figures of the magnetic order that is given, and can change much with that order."], "caution": "The crystal's structure or ground state is in some doubt; see the notes after the results.", "values": {"plasma_frequency_eV": 3.12, "rms_fermi_velocity_1e5_m_per_s": 2.71, "resistivity_times_mean_free_path_1e-16_ohm_m2": 15.4, "lowest_plasma_frequency_eV": 2.66, "highest_plasma_frequency_eV": 3.32, "resistivity_times_mean_free_path_along_best_axis_1e-16_ohm_m2": 13.9, "resistivity_times_mean_free_path_along_worst_axis_1e-16_ohm_m2": 19.4, "spin_polarisation_of_current_percent": -14}, "structure": {"cell": {"a": 6.412, "c": 5.835}, "sites": [["Sc", "8h", 0.1772, 0.6772, 0], ["Rh", "4a", 0, 0, 0.25]], "relaxed_in": "r²SCAN", "starting_structure": "a calculated one from the Alexandria database"}, "ground_state": {"method": "r²SCAN", "program": "dft", "energy_above_hull_meV_per_atom": 29, "magnetic_order": "ferromagnetic", "kind_of_order_is_decided_in_this_method": false}, "notes_on_the_results": {"notes": ["The plasma frequency is 3.32 eV in the ab plane and 2.66 along c, with a root mean square of 3.12.", "The resistivity times λ is 13.9 × 10⁻¹⁶ Ω m² in the ab plane and 19.4 along c, with a harmonic mean of 15.4.", "The mean plasma frequency is 2.04 eV for the majority spin and 2.35 eV for the minority spin, which add in squares. In these sums the two spins have 0.59 and 0.42 states per eV and atom, with root-mean-square velocities of 2.33 and 3.17 × 10⁵ m/s. With one relaxation time, the current's spin polarisation is 14%, in favour of the minority spin.", "The remaining notes are on the crystal's structure and ground state.", "The magnetic order is undecided, since the lowest states are too close to rank with confidence. DFT often gives a metal weak moments that the real one lacks, so this one's may not be real."]}, "run_times": {"this_property": ["r²SCAN single point with band energies (6 atoms, 9×9×9 k-mesh, bands at 75 k-points, spin-polarised): 27 s on 4 vCPUs (AMD EPYC).", "r²SCAN single point with band energies, 4 runs (6 atoms, 9×9×9 k-mesh, spin-polarised): from 13 s (bands at 163 k-points) to 16 s (bands at 320 k-points) on 16 vCPUs (AMD EPYC), summing to 59 s.", "BoltzTraP2, band interpolation and Boltzmann transport, 3 runs (6 atoms, 13 bands): from 5 s (75 irreducible k-points) to 9 s (405 irreducible k-points) on 4 vCPUs (AMD EPYC), summing to 20 s.", "Together these used 19 vCPU-minutes."]}}